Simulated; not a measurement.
{"series": "On the (111) face of a bixbyite oxide, a metal atom takes 1 Me₂amd", "what_changes": "the compound", "about": "These values are gathered from the members' own records, and the series may have further members that aren't given here. A pair of members is compared in the methods that have both. The methods disagree on it if two put it in opposite orders, each by more than any stated margin, and it's otherwise too close to tell if one is within that margin. Signs are counted likewise. A percentage is null where the mean size is within the margin. Agreement between methods doesn't show that they're right.", "quantities": [{"quantity": "the energy to take up the last ligand from its acid, in eV", "methods_and_checks": ["A model of a step in thermal atomic layer etching. Materials and reagents are varied systematically, so this pair needn't be a known or workable etch. Each value is the energy of its equation's right side less the left, so a large positive one is a very unfavourable step. What isn't in square brackets is a gas. Each gas is the one written molecule, though some would condense or form dimers, as those of Al and Ga do strongly. Plane-wave PAW DFT, with no zero-point terms. Learned potentials proposed the structures, r²SCAN+rVV10 converged them, and any other method is a single point on those. RPBE has no dispersion term, so can put a state that dispersion binds, as it does a large adsorbed molecule, far too high. This sort missed our check against whether acetylacetone etches oxide powders continuously, a little or not at all, which tests only an order. Over 9 cases, the energy of an atom's whole removal from one flat face in r²SCAN+rVV10 put 7 of 20 like pairs (35%) in the measured order, where the mark was 75% and chance gives 50%. So these energies alone don't tell which oxides an acid etches. No other acid was tested. Split afterwards, 4 of 6 pairs of one valence were right, but only 3 of the other 14. The likely reason is that these energies lack the entropy of the gas that is used up, and so favour a metal that takes more ligands. With two or more ligands on the atom, one search alone can miss a far lower form. "], "members": [{"member": "In₂O₃", "note": "[surface] + H(Me₂amd) → [In with 1 Me₂amd, 1 H]. Me₂amd is N,N'-dimethylacetamidinate. By a learned potential, the surface with 1 Me₂amd on its In atom and 1 H on its O atoms is metastable by about 0.2 eV.", "r²SCAN+rVV10": -1.92, "HSE06-D3(BJ)": -1.89, "rev-vdW-DF2": -1.49, "RPBE": -0.19}, {"member": "Sc₂O₃", "note": "[surface] + H(Me₂amd) → [Sc with 1 Me₂amd, 1 H]. Me₂amd is N,N'-dimethylacetamidinate. By a learned potential, the surface with 1 Me₂amd on its Sc atom and 1 H on its O atoms is metastable by about 0.3 eV.", "r²SCAN+rVV10": -1.77, "HSE06-D3(BJ)": -1.88, "rev-vdW-DF2": -1.48, "RPBE": -0.26, "ωB97M-V": -1.89}, {"member": "Y₂O₃", "note": "[surface] + H(Me₂amd) → [Y with 1 Me₂amd, 1 H]. Me₂amd is N,N'-dimethylacetamidinate. By a learned potential, the surface with 1 Me₂amd on its Y atom and 1 H on its O atoms is metastable by about 0.4 eV.", "r²SCAN+rVV10": -2.13, "HSE06-D3(BJ)": -2.17, "rev-vdW-DF2": -1.82, "RPBE": -0.61, "ωB97M-V": -2.24}], "agreement": {"margin": 0.03, "all methods but RPBE": {"on_each_member's_sign": {"agree": 3, "disagree": 0}, "on_each_pair's_order": {"agree": 2, "disagree": 0, "too_close_to_tell": 1}}, "all methods": {"on_each_member's_sign": {"agree": 3, "disagree": 0}, "on_each_pair's_order": {"agree": 2, "disagree": 1}}, "HSE06-D3(BJ) against r²SCAN+rVV10": {"on_each_member's_sign": {"agree": 3, "disagree": 0}, "on_each_pair's_order": {"agree": 2, "disagree": 0, "too_close_to_tell": 1}, "mean_difference": -0.04, "mean_absolute_difference_as_percent_of_the_mean_size": 3.1, "mean_absolute_difference_in_changes_between_members_as_percent_of_their_mean_size": 38.9}, "rev-vdW-DF2 against r²SCAN+rVV10": {"on_each_member's_sign": {"agree": 3, "disagree": 0}, "on_each_pair's_order": {"agree": 2, "disagree": 0, "too_close_to_tell": 1}, "mean_difference": 0.343, "mean_absolute_difference_as_percent_of_the_mean_size": 17.7, "mean_absolute_difference_in_changes_between_members_as_percent_of_their_mean_size": 38.9}, "ωB97M-V against r²SCAN+rVV10": {"on_each_member's_sign": {"agree": 2, "disagree": 0}, "on_each_pair's_order": {"agree": 1, "disagree": 0}, "mean_difference": -0.115, "mean_absolute_difference_as_percent_of_the_mean_size": 5.9, "mean_absolute_difference_in_changes_between_members_as_percent_of_their_mean_size": 2.8}, "RPBE against r²SCAN+rVV10": {"on_each_member's_sign": {"agree": 3, "disagree": 0}, "on_each_pair's_order": {"agree": 2, "disagree": 1}, "mean_difference": 1.59, "mean_absolute_difference_as_percent_of_the_mean_size": 81.8, "mean_absolute_difference_in_changes_between_members_as_percent_of_their_mean_size": 61.1}}}]}